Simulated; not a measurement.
{"formula": "HoTl3", "space_group": "Pm-3m", "property": "plasma frequency and Fermi velocity", "method": {"name": "r²SCAN", "program": "Our DFT code and BoltzTraP2 26.3.1", "known_error": "In our tests on 28 metals, its plasma frequencies missed the measured ones by 13% in the median and were mostly too high, most of all in the magnets Fe and FeSn, at 1.7 and 2.6 times the measured."}, "notes": ["BoltzTraP2 interpolated the bands from 1240 irreducible k-points. The sums over the Fermi surface are at 300 K, without spin–orbit coupling. The plasma frequency is Drude's, unscreened. All electrons are taken to have one mean free path λ, which isn't calculated. Correlations that make electrons heavier are left out.", "The remaining notes are on the crystal's structure and ground state.", "Ho is calculated as trivalent, with its 4f electrons held in the core, so their moment and levels are left out. Its PAW file is pslibrary's, regenerated with an added f projector that was set by agreement with VASP.", "The ground state's values with spin–orbit coupling are our DFT code's without it, plus the changes that VASP finds in r²SCAN, since our DFT code can't add it with our PAW files that hold 4f electrons in the core."], "caution": "The crystal's structure or ground state is in some doubt; see the notes after the results.", "structure": {"cell": {"a": 4.709}, "sites": [["Ho", "1a", 0, 0, 0], ["Tl", "3c", 0, 0.5, 0.5]], "relaxed_in": "r²SCAN", "starting_structure": "a measured one from the Crystallography Open Database"}, "values": {"plasma_frequency_eV": 6.63, "rms_fermi_velocity_1e5_m_per_s": 9.75, "resistivity_times_mean_free_path_1e-16_ohm_m2": 11.8}, "ground_state": {"method": "r²SCAN", "program": "our DFT code", "energy_above_hull_meV_per_atom": 0, "magnetic_order_without_4f_moments": "none"}, "notes_on_the_results": {"notes": ["The remaining notes are on the crystal's structure and ground state.", "Learned potentials relaxed some other structures of this formula and put them higher, and DFT didn't calculate them, so one may still be lower."]}, "run_times": {"this_property": ["Our DFT code, r²SCAN single point with band energies, 8 runs (4 atoms, 500 k-points): from 6 s (bands at 40 k-points) to 14 s (bands at 320 k-points) on 4 vCPUs (AMD EPYC), summing to 82 s.", "Our DFT code, r²SCAN single point with band energies (4 atoms, 500 k-points, bands at 1,240 k-points): 10 s on 16 vCPUs (AMD EPYC).", "BoltzTraP2, band interpolation and Boltzmann transport, 5 runs (4 atoms, 3 bands): from 8 s (85 irreducible k-points) to 29 s (1,240 irreducible k-points) on 4 vCPUs (AMD EPYC), summing to 66 s.", "Together these used 13 vCPU-minutes."]}}